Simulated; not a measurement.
{"material": "amorphous Nb₄₄Ta₂₁W₁₈Ti₁₇ oxide", "family": "optical oxide films and glasses", "design": {"base": "Nb", "second": "Ti", "second_percent": 17, "third": "Ta", "third_percent": 21, "fourth": "W", "fourth_percent": 18}, "nominal_atomic_percent": {"Nb": 12.55, "O": 71.47, "Ta": 5.99, "Ti": 4.85, "W": 5.14}, "method": "One cell of this glass, which learned potentials quenched from the melt and DFT then relaxed. One cell's values scatter about the glass's. Springs kept the hot anions from pairing. So fast a quench leaves more disorder than a real glass has, and the composition may really crystallise or unmix. VASP then calculated the cells in r²SCAN+rVV10 at one k-point, without spin. A cell counts as relaxed if no force is over 0.15 eV/Å. A learned potential proposes how the ions follow a strain or a field, and directions in which it slides are pinned. That can leave one cell's modulus a fifth too high. The moduli are Voigt's averages, an upper bound. Neighbours are counted within 1.32 times the cation's usual distance to its three nearest anions, and their means are over the cations. The mean bond length averages each kind of bond's median. The formation energy is from the elements' crystals and molecules, whose runs had their own cutoff and k-meshes, with no correction. The electrons' responses are plain r²SCAN's. The spectrum is of independent electrons on a finer mesh, with the empty bands raised by HSE06's shift. Tauc's line is fitted where α is 30,000 to 200,000 per cm, and no gap is given where it ends well below the cells' lowest transitions. The index is at 633 nm, from ε∞ in a finite field, with that spectrum's dispersion.", "check_against_measurements": {"summary": "Against measurements on dense films and bulk glasses of oxides and oxynitrides, this method's mean error, and its root-mean-square error in a change, were: density 1% low and 5% (45 cases); Young's modulus 18% low and 21% (29 cases); index 1% high and 3% (34 cases); dielectric constant κ 3% low and 37% (76 cases); Tauc gap 13% low and 23% (31 cases, and 1 with no value). Over amorphous materials of all sorts, they were 1% high and 2% for 50 bond lengths, and 1% high and 13% for 53 coordination numbers. No formation energy or thermal conductivity was compared.", "properties": {"density": {"bar": "met", "least_change_taken_as_resolved": "12%"}, "Young's modulus": {"bar": "missed, with an error in a change of 21% (23% among films), against a bar of 11% and 64% for predicting no change", "least_change_taken_as_resolved": "26%"}, "refractive index": {"bar": "missed, with an error in a change of 4.1% among films, against a bar of 3.5% and 19% for predicting no change", "least_change_taken_as_resolved": "7%"}, "dielectric constant κ": {"bar": "missed, with an error in a change of 37% (45% among films), against a bar of 15% and 90% for predicting no change", "least_change_taken_as_resolved": "57%"}, "Tauc gap": {"bar": "missed, with an error in a change of 23%, against a bar of 9% and 39% for predicting no change", "least_change_taken_as_resolved": "26%"}, "mean bond length": {"bar": "missed, with an error in a change of 2.7% among films, against a bar of 2% and 22% for predicting no change", "least_change_taken_as_resolved": "4%"}, "mean coordination number": {"bar": "missed, with an error in a change of 13% (15% among films), against a bar of 10% and 69% for predicting no change", "least_change_taken_as_resolved": "17%"}}}, "atoms_in_the_cell": {"Nb": 13, "O": 70, "Ta": 5, "Ti": 5, "W": 5}, "density_g_per_cm3": 4.547, "youngs_modulus_gpa": 63.417, "mean_coordination": 5.5, "mean_bond_length_angstrom": 1.932, "formation_energy_ev_per_atom": -2.787, "static_dielectric_constant": 19.442, "refractive_index": 2.016, "tauc_gap_ev": 4.069, "bulk_modulus_gpa": 45.307, "shear_modulus_gpa": 25.032, "electronic_dielectric_constant": 3.852, "hse06_gap_between_levels_at_gamma_ev": 3.849, "failures": [], "structure_from_the_learned_potential": {"cubic_cell_side_angstrom": 11.963, "positions_angstrom": {"Nb": [[5.471, 6.755, 0.756], [3.751, 1.914, 8.834], [0.437, 7.451, 1.989], [9.117, 2.774, 0.972], [2.263, 4.231, 2.489], [8.56, 1.866, 8.937], [9.195, 6.252, 0.968], [8.871, 6.199, 7.403], [6.338, 1.097, 6.312], [7.846, 9.429, 11.959], [7.938, 9.442, 8.041], [4.807, 3.658, 11.655], [5.823, 10.957, 9.99]], "O": [[1.658, 8.614, 1.205], [2.804, 0.365, 9.384], [6.375, 2.993, 10.876], [10.383, 2.06, 8.574], [4.799, 1.07, 7.363], [4.822, 7.597, 4.822], [11.165, 6.825, 0.829], [8.972, 7.915, 11.913], [3.251, 3.92, 1.007], [0.044, 6.963, 3.88], [2.92, 0.8, 0.136], [6.445, 8.519, 0.74], [4.997, 5.496, 11.327], [6.293, 4.231, 3.88], [3.747, 10.619, 1.434], [3.972, 7.797, 0.166], [0.418, 0.53, 0.488], [8.776, 2.123, 11.153], [1.563, 5.866, 1.995], [11.746, 1.745, 4.201], [4.398, 9.953, 10.642], [7.633, 0.458, 9.818], [2.043, 0.461, 2.612], [7.916, 1.023, 7.252], [9.19, 9.111, 4.065], [0.497, 1.323, 9.9], [8.518, 11.554, 3.405], [7.189, 8.595, 6.394], [7.503, 1.622, 1.305], [4.963, 6.458, 2.433], [6.323, 2.914, 6.161], [9.631, 4.528, 0.374], [6.685, 1.393, 4.223], [6.512, 9.614, 3.429], [5.149, 5.355, 6.095], [3.547, 2.882, 10.465], [8.244, 3.476, 2.671], [7.093, 5.893, 8.171], [9.029, 7.88, 8.294], [7.355, 6.103, 0.79], [10.006, 4.037, 4.571], [6.203, 11.243, 5.415], [5.668, 11.917, 2.364], [11.503, 9.064, 5.68], [1.021, 2.804, 2.128], [5.811, 4.03, 1.417], [11.87, 3.098, 6.751], [7.148, 6.595, 4.105], [9.111, 10.32, 1.135], [7.559, 9.53, 10.076], [4.282, 2.056, 2.936], [11.268, 11.589, 2.822], [9.111, 10.601, 7.62], [4.842, 3.609, 8.351], [10.006, 5.159, 8.143], [0.263, 4.059, 9.591], [7.657, 3.335, 8.493], [9.255, 6.079, 2.842], [10.543, 1.981, 1.661], [5.229, 0.757, 10.083], [0.93, 4.271, 4.323], [6.181, 10.483, 8.218], [6.718, 11.218, 11.79], [3.519, 4.701, 3.854], [5.181, 1.724, 0.693], [7.979, 4.899, 5.964], [1.747, 10.374, 11.103], [11.177, 8.905, 2.704], [2.078, 2.504, 8.092], [9.762, 6.872, 5.658]], "Ta": [[3.114, 9.488, 0.154], [6.511, 8.222, 4.719], [6.185, 4.418, 7.375], [8.191, 4.876, 4.069], [6.069, 2.542, 2.488]], "Ti": [[6.855, 1.279, 11.444], [4.995, 5.618, 4.296], [1.736, 0.213, 10.875], [3.836, 0.594, 1.671], [9.922, 10.338, 2.735]], "W": [[6.767, 11.472, 3.678], [10.672, 8.056, 4.611], [11.599, 3.306, 4.986], [0.262, 2.64, 8.685], [0.387, 1.0, 2.177]]}}, "structure_relaxed_by_dft": {"cubic_cell_side_angstrom": 11.705, "positions_angstrom": {"Nb": [[5.351, 6.526, 0.444], [3.387, 1.825, 8.434], [0.54, 7.148, 1.856], [8.914, 2.679, 1.334], [2.531, 4.138, 2.763], [7.84, 2.099, 9.219], [9.087, 6.118, 0.884], [8.595, 6.171, 7.391], [6.078, 1.038, 6.206], [7.708, 9.306, 11.668], [8.053, 9.464, 7.808], [4.565, 3.288, 11.402], [5.69, 10.764, 9.572]], "O": [[1.648, 8.401, 1.098], [2.437, 0.169, 8.896], [6.174, 2.519, 10.486], [9.653, 2.259, 8.815], [4.333, 1.027, 6.832], [5.002, 8.117, 4.475], [11.062, 6.545, 0.622], [8.888, 7.842, 0.018], [3.364, 3.852, 1.073], [0.129, 6.712, 3.799], [2.864, 11.324, 11.54], [6.297, 8.223, 0.406], [5.015, 5.042, 10.923], [6.204, 4.623, 3.855], [3.967, 9.805, 1.403], [3.785, 7.427, 11.507], [0.631, 0.694, 0.304], [8.39, 1.996, 11.368], [1.616, 5.59, 1.95], [11.534, 1.615, 4.185], [4.366, 9.567, 10.134], [7.31, 0.351, 9.924], [2.242, 0.31, 2.396], [7.334, 1.173, 7.502], [8.91, 8.898, 3.931], [0.045, 0.776, 9.416], [8.738, 11.505, 3.437], [7.334, 8.527, 6.235], [7.284, 1.24, 1.844], [5.024, 6.336, 2.174], [5.958, 2.911, 6.07], [9.543, 4.269, 0.588], [6.699, 1.507, 4.299], [6.765, 9.752, 2.785], [5.065, 5.686, 5.97], [3.282, 2.589, 10.214], [8.103, 3.508, 2.952], [6.814, 5.99, 8.069], [9.102, 7.879, 8.079], [7.293, 5.86, 0.563], [10.031, 4.142, 4.422], [6.511, 10.91, 5.04], [5.141, 0.173, 2.768], [11.177, 8.732, 5.579], [1.21, 2.729, 2.25], [5.988, 3.432, 1.263], [11.21, 2.929, 6.764], [7.093, 6.813, 4.068], [8.98, 10.322, 1.028], [7.566, 9.462, 9.809], [4.128, 2.924, 3.331], [11.338, 11.196, 2.607], [9.155, 10.688, 7.353], [4.386, 3.583, 8.027], [9.665, 5.116, 8.219], [0.158, 3.529, 9.912], [7.194, 3.554, 8.369], [9.177, 6.195, 2.746], [10.42, 1.844, 1.788], [4.81, 0.61, 9.334], [1.25, 3.97, 4.546], [6.208, 10.384, 7.818], [6.299, 10.876, 0.009], [3.378, 5.423, 3.897], [4.787, 1.305, 0.499], [7.746, 4.8, 5.978], [1.472, 9.631, 10.39], [10.889, 8.574, 2.599], [1.652, 2.383, 7.936], [9.4, 6.529, 5.378]], "Ta": [[3.018, 9.184, 11.542], [6.793, 8.648, 4.47], [5.835, 4.469, 7.22], [8.181, 5.106, 4.183], [5.951, 2.924, 3.031]], "Ti": [[6.597, 1.04, 11.674], [4.96, 6.224, 4.231], [1.46, 11.431, 10.302], [3.807, 11.606, 1.452], [9.811, 10.193, 2.618]], "W": [[6.892, 11.529, 3.279], [10.438, 7.757, 4.407], [11.436, 3.17, 4.991], [11.556, 2.397, 8.686], [0.569, 1.0, 2.032]]}}, "run_times": ["melt and quench on the learned potential PET-MAD-S 1.6 (with VASP's single points, to correct its pressure), 6 runs (98 to 102 atoms): 4,265 to 7,280 s each on 4 vCPUs (AMD EPYC, Intel Xeon).", "r²SCAN+rVV10 relaxation in VASP, 6 runs (98 to 102 atoms): 757 to 4,707 s each on 16 vCPUs (AMD EPYC, Intel Xeon).", "r²SCAN response to a field in VASP, 4 runs (98 to 102 atoms): 2,577 to 5,970 s each on 16 vCPUs (AMD EPYC, Intel Xeon).", "r²SCAN response to a field in VASP (again, by damped steps, as the Born charges had missed their sum rule), 3 runs (98 to 102 atoms): 6,529 to 11,676 s each on 16 vCPUs (AMD EPYC).", "r²SCAN+rVV10 force constants in VASP, 4 runs (98 to 102 atoms): 975 to 1,585 s each on 16 vCPUs (AMD EPYC, Intel Xeon).", "r²SCAN+rVV10 elastic constants in VASP, 6 runs (98 to 102 atoms): 1,359 to 2,077 s each on 16 vCPUs (AMD EPYC, Intel Xeon).", "HSE06 levels in VASP, 4 runs (98 to 102 atoms): 283 to 361 s each on 16 vCPUs (AMD EPYC).", "r²SCAN optical spectrum in VASP, 4 runs (98 to 102 atoms): 725 to 1,164 s each on 16 vCPUs (AMD EPYC, Intel Xeon)."]}